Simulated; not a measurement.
{"formula": "LaHo3S6", "space_group": "P2_1/m", "property": "elastic stiffness", "method": {"name": "r²SCAN, from the stresses under strains of about 1% with the atoms relaxed, at 0 K", "program": "our DFT code", "known_error": "In our tests of r²SCAN on semiconductors and insulators without moments, the bulk modulus was typically 6% from the measured one (167 crystals), and the shear modulus 4%, mostly too high (57)."}, "notes": ["The constants are the independent ones, in Voigt's notation, with x along a and y in the plane of a and b.", "The first three moduli are a polycrystal's, as Hill's means of Reuss's and Voigt's bounds, and they give the sound speeds and the Debye temperature. The hydrostatic bulk modulus is a single crystal's, in the limit of zero pressure. The minimum conductivity is Cahill's estimate of what vibrations alone would carry in the same solid fully disordered, at high temperature, and isn't the crystal's.", "An elastically stable crystal can still have unstable vibrations.", "With 4f held in the core, any softening from those electrons' order or their response to a strain is left out. In our tests on 19 such crystals of trivalent lanthanides, eight of them elements, the bulk modulus was typically 4% from the measured one.", "The remaining notes are on the crystal's structure and ground state.", "Ho is calculated as trivalent, with its 4f electrons held in the core, so their moment and levels are left out. Its PAW file is pslibrary's, regenerated with an added f projector that was set by agreement with VASP.", "The gap in r²SCAN is typically 20 to 30% too narrow, by our tests."], "structure": {"cell": {"a": 11.066, "b": 3.997, "c": 11.337, "beta": 108.82}, "sites": [["La", "2e", 0.0512, 0.25, 0.1955], ["Ho", "2e", 0.1613, 0.25, 0.588], ["Ho", "2e", 0.4451, 0.25, 0.3334], ["Ho", "2e", 0.6788, 0.25, 0.0012], ["S", "2e", 0.1211, 0.25, 0.9632], ["S", "2e", 0.393, 0.25, 0.5563], ["S", "2e", 0.478, 0.25, 0.111], ["S", "2e", 0.7298, 0.25, 0.7702], ["S", "2e", 0.8017, 0.25, 0.2513], ["S", "2e", 0.9178, 0.25, 0.5916]], "relaxed_in": "r²SCAN", "starting_structure": "a calculated one from the Materials Project"}, "values": {"bulk_modulus_GPa": 77.6, "shear_modulus_GPa": 37.0, "young_modulus_GPa": 95.9, "poisson_ratio": 0.29, "elastically_stable": true, "elastic_constants_GPa": {"C11": 129, "C12": 39.6, "C13": 55.9, "C22": 135, "C23": 53.8, "C33": 139, "C44": 40.0, "C55": 36.6, "C66": 27.8, "C15": 0.0, "C25": -0.8, "C35": -10.4, "C46": -1.1}, "density_g_per_cm3": 5.78, "hydrostatic_bulk_modulus_GPa": 77.2, "bulk_modulus_bounds_GPa": [77.2, 78.0], "shear_modulus_bounds_GPa": [36.3, 37.8], "universal_anisotropy_index": 0.22, "bulk_over_shear_modulus": 2.09, "young_moduli_along_x_y_z_GPa": [103, 111, 101], "linear_compressibilities_along_x_y_z_per_TPa": [4.81, 4.57, 3.57], "longitudinal_sound_speed_km_per_s": 4.69, "transverse_sound_speed_km_per_s": 2.53, "mean_sound_speed_km_per_s": 2.83, "debye_temperature_K": 293, "minimum_lattice_thermal_conductivity_W_per_m_K": 0.66}, "ground_state": {"method": "r²SCAN", "program": "our DFT code", "energy_above_hull_meV_per_atom": 0, "magnetic_order_without_4f_moments": "none"}, "run_times": {"this_property": ["Our DFT code, r²SCAN relaxation in a fixed cell for the elastic constants, 9 runs (20 atoms, 48 k-points): from 24 s (3 steps) to 44 s (5 steps) on 16 vCPUs (AMD EPYC), summing to 4.9 min."]}}